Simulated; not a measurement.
{"formula": "ZnMnSnF6", "space_group": "P-31c", "property": "magnetic ground state among collinear orders", "method": {"name": "r²SCAN+U (U = 1.7 eV on Mn)", "program": "dft", "known_error": "On oxides and halides with a U in our tests, it told rightly whether a magnet has a net moment or is an antiferromagnet in 158 of 184, missed measured ordered moments by 0.3 μB on average, and gave an order to 10 of 11 that really have none. Its competing phases and elements may have used one too. Put on one zero, their energies agreed within 0.13 meV per atom in nine of ten, but about one magnetic run in fifty ended in another state."}, "notes": ["The moments are spins alone, and a site's is that within a sphere whose radius is about 0.4 of its atom's shortest bond.", "The values with spin–orbit coupling rest on a further run, with no atom moved and the spins started along c. All the others leave it out.", "In our tests on five chlorides and bromides, the gap in r²SCAN with a U was up to 1.5 eV too narrow. We have tested no fluoride, whose gap may be several eV too narrow."], "caution": "Some of these results are doubtful; see the notes after them.", "structure": {"cell": {"a": 5.462, "c": 10.104}, "sites": [["Zn", "2c", "1/3", "2/3", 0.25], ["Mn", "2d", "2/3", "1/3", 0.25], ["Sn", "2b", 0, 0, 0], ["F", "12i", 0.0118, 0.3645, 0.1401]], "relaxed_in": "r²SCAN+U (U = 1.7 eV on Mn)", "starting_structure": "a calculated one from the Alexandria database"}, "values": {"magnetic_order": "ferromagnetic", "kind_of_order_is_decided_in_this_method": false, "net_moment_μB_per_formula_unit": 5.0, "magnetisation_T": 0.45, "site_moments_μB": {"Mn": 4.27}, "with_spin_orbit": {"sizes_of_spin_moments_μB": {"Mn": 4.27}, "net_spin_moment_μB_per_formula_unit": 5.0}, "without_it_on_the_same_k_points": {"sizes_of_spin_moments_μB": {"Mn": 4.27}, "net_spin_moment_μB_per_formula_unit": 5.0}}, "ground_state": {"method": "r²SCAN+U", "program": "dft", "energy_above_hull_meV_per_atom": 58}, "notes_on_the_results": {"notes": ["The lowest orders that were compared lie within 1 meV per magnetic atom of each other, so in this method the crystal would order only below about 10 K, if at all, unless other pairs of spins couple more strongly.", "The magnetic order is undecided, since the lowest states are too close to rank with confidence. One of them has opposed spins and no net moment, and the values are for another.", "This is the lowest state found from six collinear starts. The gap depends on the order: in r²SCAN+U and on the same k-points, another state, with opposed spins and no net moment, has a gap that is 0.27 eV wider."]}}